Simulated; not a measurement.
{"formula": "YSbSe3", "space_group": "R-3", "property": "electric field gradients and quadrupole couplings", "method": {"name": "r²SCAN+rVV10", "program": "dft", "known_error": "In our tests on 74 crystals, 83 quadrupole couplings of various elements lay typically 10% from the measured ones, and within 25% four times in five, though small ones can be far off."}, "notes": ["The gradients are for atoms at rest. Vzz is the tensor's principal value of largest size. A coupling is the size of eQVzz/h, for the isotope's tabulated quadrupole moment Q (Stone, IAEA, INDC(NDS)-0833, 2021).", "Spin–orbit coupling is left out, which can move the gradients at and beside Sb. In our tests it moved some heavy elements' by next to nothing, and Bi's in Bi₂Se₃ by over half.", "The remaining notes are on the crystal's structure and ground state.", "Without spin–orbit coupling, a narrow gap in r²SCAN+rVV10 of a compound of Sb, Te, Hg or Tl can be too wide as well as too narrow."], "values": {"sites": {"Y": {"Vzz_1e21_V_per_m2": 1.17, "asymmetry": 0.0}, "Sb": {"Vzz_1e21_V_per_m2": -0.76, "asymmetry": 0.0, "Vzz_axis": "along c", "isotope": "121Sb", "quadrupole_coupling_size_MHz": 9.91, "highest_NQR_line_MHz": 2.97}, "Se": {"Vzz_1e21_V_per_m2": -16.4, "asymmetry": 0.43}}}, "structure": {"cell": {"a": 7.2, "c": 19.253}, "sites": [["Y", "6c", 0, 0, 0.1483], ["Sb", "6c", 0, 0, 0.3412], ["Se", "18f", 0.0014, 0.3011, 0.2488]], "relaxed_in": "r²SCAN+rVV10", "starting_structure": "a calculated one from the Alexandria database"}, "ground_state": {"method": "r²SCAN+rVV10", "program": "dft", "energy_above_hull_meV_per_atom": 94, "magnetic_order": "none"}, "notes_on_the_results": {"notes": ["By Löwdin's projections, Sb's p orbital along the axis of Vzz holds 0.78 electrons, and the two across it 0.78 each on average. These counts move charge from anions to cations, so they compare only between sites with like neighbours, and to about 0.03 electron. In our tests an imbalance of under 0.2 electron followed the gradient poorly.", "The remaining notes are on the crystal's structure and ground state.", "Another structure of this formula, one from Alexandria in space group P2_1/m, lies 64 meV per atom below the crystal."]}, "run_times": {"this_property": ["r²SCAN+rVV10 single point with electric field gradients (10 atoms, 162 k-points): 26 s on 4 vCPUs (AMD EPYC).", "r²SCAN+rVV10 single point (10 atoms, 162 k-points): 32 s on 4 vCPUs (AMD EPYC).", "Together these used 3.9 vCPU-minutes."]}}